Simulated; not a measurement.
{"formula": "Hg3ZnS4", "space_group": "P-43m", "property": "point defect", "of": {"defect": "Zn vacancy"}, "method": {"name": "r²SCAN+rVV10 supercell at one k-point, searched from several starting structures in PBEsol, corrected for its size, and set against HSE06's band edges", "program": "VASP 6.6.1, with our DFT code for the band edges and the permittivity, and pydefect 0.10.1 for the correction", "known_error": "This sort of defect wasn't checked systematically, but donors' levels deeper than 0.1 eV were 0.4 eV from measured ones on average, and anion vacancies' 0.6 eV; formation energies were 0.5 eV off for Schottky and Frenkel pairs, nearly all in halides, and a like calculation of neutral oxygen vacancies was 0.8 eV off."}, "notes": ["Charges from +4 to −2 were calculated, in a supercell of 48 atoms whose images lie 10.0 Å apart. There, at one mean-value k-point, away from Γ, VASP relaxed 44 defect structures with PBEsol, and then, with r²SCAN+rVV10, the best at each charge that the defect held. A relaxation stops, often at its first step in the second functional, once it is predicted to gain under 4 meV more in the first or 8 meV in the second, and that gain is counted. One that runs out of steps may have up to 50 meV left. The size correction (after Kumagai and Oba) uses a static permittivity of 18.5, from our DFT code's perturbation theory with r²SCAN. That functional gives this crystal a direct gap of only 0.44 eV, so the permittivity is a rough one, from a coarse k-mesh that avoids the points of high symmetry.", "Only the nearest neighbours are listed, so longer bonds may be left out."], "caution": "Some of these results are doubtful; see the notes after them.", "structure": {"cell": {"a": 5.757}, "sites": [["Hg", "3c", 0, 0.5, 0.5], ["Zn", "1a", 0, 0, 0], ["S", "4e", 0.2343, 0.2343, 0.2343]], "relaxed_in": "r²SCAN+rVV10", "starting_structure": "a calculated one from the Alexandria database"}, "values": {"host_band_gap_eV": 1.04, "stable_charges": [4, 2, 0, -2], "further_charges_may_be_stable": true, "transition_levels": [{"charges": "+4/+2", "above_valence_band_eV": 0.36, "below_conduction_band_eV": 0.69}, {"charges": "+2/0", "above_valence_band_eV": null, "below_conduction_band_eV": null}, {"charges": "0/-2", "above_valence_band_eV": 0.58, "below_conduction_band_eV": 0.46}], "formation_energy_with_fermi_level_at_valence_band_top_eV": {"+4": -0.18, "+3": 0.36, "+2": 0.53, "+1": 1.4, "0": 1.63, "-2": 2.79}, "formation_energy_with_fermi_level_in_mid_gap_eV": 1.58, "growth_for_these_energies": {"favours_the_defect": "most", "chemical_potentials_from_elements_at_0_K_eV": {"Zn": -1.95}, "in_equilibrium_with": ["the phases into which the crystal would decompose, in its place", "elemental S", "solid ZnS from the Materials Project"]}, "opposite_growth": {"chemical_potentials_from_elements_at_0_K_eV": {"Zn": -1.46}, "in_equilibrium_with": ["the phases into which the crystal would decompose, in its place", "elemental Hg", "solid HgS from the Materials Project", "solid ZnS from the Materials Project"], "adds_to_formation_energy_eV": 0.48}, "capture_of_a_carrier": {"charge_before": 3, "captures": "hole", "zero_phonon_line_eV": 0.55, "relaxation_energy_eV": 0.99, "mean_phonon_energy_meV": null, "huang_rhys_factor": null, "classical_barrier_to_nonradiative_capture_eV": null, "emission_peak_if_radiative_eV": null, "emission_width_at_300_K_eV": null}}, "ground_state": {"method": "r²SCAN+rVV10", "program": "our DFT code", "energy_above_hull_meV_per_atom": 42, "magnetic_order": "none"}, "notes_on_the_results": {"notes": ["Aligned by the mean electrostatic potential, HSE06's valence-band top lies 0.35 eV below r²SCAN+rVV10's, and its conduction-band bottom 0.30 eV above r²SCAN+rVV10's, whose gap is 0.40 eV with the supercell's settings. These values leave out spin–orbit coupling, which narrows the ground state's gap by 0.04 eV. Unless it is said below, a deep level stays put while those edges move, so its depth changes by that edge's shift.", "The level (+4/+2) takes more than one electron at once (negative U), and there the charge +3 lies 0.19 eV higher. The level (0/−2) is where those two charges cross, but the charge −1 may be stable between them, since its hole might trap itself in so polar a crystal, and no distortion that would trap it was calculated. The charge of 0 may not be stable at all, since the state at a charge of −1 may lie lower. It isn't clear whether one of its orbitals shifts with a band edge from r²SCAN to HSE06, which leaves its donor level unsettled.", "At a charge of −2, its 4 nearest S (at first 2.34 Å away) move about 0.15 Å inwards. At a charge of 0, its 4 nearest S (at first 2.34 Å away) move by 0.1 to 0.6 Å inwards, and two S have formed a bond of 2.08 Å. At a charge of +2, one S atom nearby moves 2.2 Å, into the empty site, and then has 2 S at 2.06 to 2.09 Å. At a charge of +4, one S atom nearby moves 2.0 Å, into the empty site, and then has 2 S at 1.98 to 2.11 Å, while one other S atom moves 2.0 Å towards the site, and 4 atoms have between them formed 3 S–S bonds of 1.98 to 2.12 Å.", "These energies put the crystal 42 meV per atom above its competing phases of other formulas, so it is taken as level with them, which narrows the chemical potentials' range or fixes them.", "At a charge of +3 the defect can capture a hole from the valence-band top, which frees 0.55 eV. The atoms then rearrange, by 19.1 amu^½ Å in mass-weighted distance, and give 0.99 eV to phonons, which is more than that, so it gives off no light. Of that relaxation, 0.18 eV is the correction for the cell's size, mostly for the ions' polarisation beyond it. The motion and its forces are only those within the cell. An atom moves by 1.5 Å or more, so that distance is too long if a like site lies nearer. By the forces that set off that motion, the phonons' mean energy is 14 meV, and so the Huang–Rhys factor is 72. The two states' parabolas cross 0.05 eV up, which is the classical barrier to capture without light. Any error in HSE06's gap passes into these energies. This capture is at the level (+4/+3), 0.55 eV above the valence-band top and 0.50 eV below the conduction-band bottom. That isn't among the levels above, since the state at a charge of +3 misses being stable by 0.19 eV where it comes nearest. In that state, with one unpaired electron and 58% of the atoms' spin on two S, one S atom nearby moves 2.3 Å, into the empty site, and then has 2 S at 2.04 Å. One pair of parabolas doesn't describe so long a move, so the phonons' energy, the Huang–Rhys factor and the barrier can't be trusted. In our tests in GaN, this method's emission peaks were 0.15 to 0.9 eV too low.", "At a charge of 0 or above, the vacancy's holes can bond the anions around it in many ways. So further starting structures brought those anions together, or moved one towards the empty site. The most promising new structures, if any, were also relaxed in r²SCAN+rVV10, and count where it finds them clearly lower. A still lower one isn't ruled out. Not every starting structure settled in the search for a distortion that traps an electron at a charge of +2, so a lower state at a charge of +1 may have been missed.", "These further numbers aren't settled. By r²SCAN+rVV10's own states, at +4, +3, +2, +1, 0, −1 and −2, (−1/−2) lies 0.03 eV inside the valence band. A carrier in a wide orbital is counted from its band edge there, and moves with it from r²SCAN to HSE06. The energy of so spread a hole depends on the cell. At its one k-point, the perfect crystal's highest filled level lies 0.38 eV below the valence-band top.", "These numbers aren't settled, and are only for information. Counted from the valence-band top, the runs put the level (+2/0) at 0.55 eV.", "With the Fermi level less than 0.05 eV above the valence-band top its energy is below zero, so it would form until it had pushed the Fermi level back.", "The remaining notes are on the crystal's structure and ground state.", "In r²SCAN+rVV10, a gap as narrow as this crystal's is often half the real one, or less."]}, "run_times": {"this_property": ["Our DFT code, r²SCAN single point, 2 runs (8 atoms): 4 s (54 k-points) and 6 s (256 k-points) on 4 vCPUs (AMD EPYC).", "Our DFT code, r²SCAN single point with band energies, 3 runs (8 atoms): from 5 s (128 k-points, bands at 2 k-points) to 12 s (128 k-points, bands at 48 k-points) on 4 vCPUs (AMD EPYC), summing to 25 s.", "Our DFT code, HSE06 single point with band energies (8 atoms, 5×5×5 k-mesh, bands at 2 k-points): 45 s on 16 vCPUs (AMD EPYC).", "Our DFT code, r²SCAN DFPT permittivity and Born charges with their ground state (8 atoms, 54 k-points): 1.7 min on 4 vCPUs (AMD EPYC).", "Our DFT code, r²SCAN DFPT Γ-point phonons with their ground state (8 atoms, 54 k-points): 9.4 min on 4 vCPUs (AMD EPYC).", "pydefect, finite-size charge corrections, 55 runs: 2 to 3 s each on 4 vCPUs, summing to 1.9 min.", "Its runs, timed or not, include those on the perfect crystal, and any on an element, but not those behind its hull of competing phases."]}}